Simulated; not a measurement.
{"formula": "NaMn2Sb3O6", "space_group": "C2/m", "property": "magnetic ground state among collinear orders", "method": {"name": "r²SCAN+U (U = 1.7 eV on Mn)", "program": "dft", "known_error": "On oxides and halides with a U in our tests, it told rightly whether a magnet has a net moment or is an antiferromagnet in 158 of 184, missed measured ordered moments by 0.3 μB on average, and gave an order to 10 of 11 that really have none. Its competing phases and elements may have used any of our builds. Put on one zero, their energies agreed within 0.13 meV per atom in nine of ten, but about one magnetic run in fifty ended in another state."}, "notes": ["The moments are spins alone, and a site's is that within a sphere whose radius is about 0.4 of its atom's shortest bond.", "The values with spin–orbit coupling rest on a further run, with no atom moved and the spins started along c. All the others leave it out."], "caution": "Some of these results are doubtful; see the notes after them.", "values": {"magnetic_order": "antiferromagnetic", "kind_of_order_is_decided_in_this_method": true, "net_moment_μB_per_formula_unit": 0.0, "site_moments_μB": {"Mn": [4.19, -4.19]}, "with_spin_orbit": {"sizes_of_spin_moments_μB": {"Mn": 4.19}}, "without_it_on_the_same_k_points": {"sizes_of_spin_moments_μB": {"Mn": 4.19}}, "list_of_orders": [{"order": "the ground state's order (spins opposed in all of the Mn–Mn pairs at 3.12 Å, all at 3.43 Å and none at 6.23 Å)", "energy_meV_per_magnetic_atom": -13.2}, {"order": "spins opposed in all of the Mn–Mn pairs at 3.12 Å, all at 3.43 Å and all at 6.23 Å", "energy_meV_per_magnetic_atom": -10.3}, {"order": "spins opposed in all of the Mn–Mn pairs at 3.12 Å, none at 3.43 Å and none at 6.23 Å", "energy_meV_per_magnetic_atom": -5.5}, {"order": "spins opposed in all of the Mn–Mn pairs at 3.12 Å, half at 3.43 Å and half at 6.23 Å", "energy_meV_per_magnetic_atom": -4.2}, {"order": "parallel spins", "energy_meV_per_magnetic_atom": 0}]}, "structure": {"cell": {"a": 5.871, "b": 9.777, "c": 6.36, "beta": 110.96}, "sites": [["Na", "2a", 0, 0, 0], ["Mn", "4h", 0, 0.3411, 0.5], ["Sb", "2c", 0, 0, 0.5], ["Sb", "4g", 0, 0.2987, 0], ["O", "4i", 0.3999, 0, 0.6847], ["O", "8j", 0.1015, 0.1721, 0.292]], "relaxed_in": "r²SCAN+U (U = 1.7 eV on Mn)", "starting_structure": "a calculated one from the Open Quantum Materials Database"}, "ground_state": {"method": "r²SCAN+U", "program": "dft", "energy_above_hull_meV_per_atom": 340}, "notes_on_the_results": {"notes": ["By their coarse meshes of k-points, the list's energies can be several meV off.", "Spins are opposed in all of the Mn–Mn pairs at 3.11 Å and in all at 3.43 Å.", "This is the lowest state found from 12 collinear starts. The list's distances and energies, per Mn, are from rougher runs with fewer k-points, on the structure relaxed from parallel spins. With the two compared states relaxed and with the full k-points, this state lies 12.1 meV per Mn below parallel spins. The list leaves out further states, from −3.6 up.", "The electrons with a U may settle in several states, and this is the lowest that a search found in this cell.", "The crystal comes out as a metal with its U, which suits insulators: a U favours moments, and an order of charges or orbitals that would open a gap can be missed."]}}